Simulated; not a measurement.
{"formula": "InSb", "space_group": "F-43m", "property": "the gap and the moments in a hybrid functional", "method": {"name": "a hybrid functional, starting from the crystal as relaxed in r²SCAN+rVV10", "program": "dft", "settings": {"hybrid": "PBE0"}, "run_in": "PBE0", "as_run": ["The DFT code calculated the crystal as relaxed in r²SCAN+rVV10, with no atom moved, in PBE0, which has 25% exact exchange at every range, with the rest of exchange and correlation from PBE."], "in_general": "Bands and any moments are made self-consistent in the hybrid from the ground state's magnetic order, with atoms held and without spin–orbit coupling. The less a crystal screens, the more exact exchange it needs. In our tests against 125 nonmagnetic solids' measured gaps, HSE06 was mostly nearer where PBE0 gave under 5 eV, which averaged 0.5 too wide. PBE0 was nearer above. Beyond 6.5 eV both fell short. The DFT code gives the levels and the moments, and our own scripts find the band edges among them."}, "notes": ["The DFT code calculated the crystal as relaxed in r²SCAN+rVV10, with no atom moved, in PBE0, which has 25% exact exchange at every range, with the rest of exchange and correlation from PBE."], "values": {"band_gap_by_PBE0_in_eV": 0.9}, "structure": {"cell": {"a": 6.522}, "sites": [["In", "4a", 0, 0, 0], ["Sb", "4c", 0.25, 0.25, 0.25]], "relaxed_in": "r²SCAN+rVV10", "starting_structure": "a measured one from the Crystallography Open Database"}, "notes_on_the_results": {"notes": ["Band gap (PBE0): 0.90 eV, direct, at Γ. r²SCAN+rVV10's own gap is 0.11 eV, and direct."]}, "run_times": {"this_calculation": ["PBE0 single point (2 atoms, 6×6×6 k-mesh): 6 s on 16 vCPUs (Intel Xeon).", "PBE0 single point with band energies (2 atoms, 6×6×6 k-mesh, bands at 2 k-points): 9 s on 16 vCPUs (Intel Xeon).", "Together these used 4.0 vCPU-minutes."]}}